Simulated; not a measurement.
{"formula": "La12InGa5", "space_group": "Immm", "property": "relaxed structure and formation energy", "method": {"name": "r²SCAN", "program": "dft", "known_error": "On alloys and other crystals with few anions or none in our tests, it missed measured formation enthalpies by 0.05 eV per atom and volumes by 1.5% on average. Its competing phases and elements may have used any of our builds. Put on one zero, their energies agreed within 0.13 meV per atom in nine of ten, but about one magnetic run in fifty ended in another state."}, "notes": ["A learned potential took the relaxation's first steps, and DFT finished it. No distortion of lower symmetry was looked for, except any that an order of spins or orbitals brings, so the crystal may be unstable against one.", "The hull is built from a list of measured and predicted phases of these elements, in the same method. Most of those were relaxed by a learned potential and then loosely by DFT, which in a few left the potential's cell as it was.", "The states at the Fermi level are averaged over about 0.1 eV.", "A label such as La1 counts that element's sites, in the structure's order.", "The formation energy is relative to double hcp La, tetragonal In and α-Ga.", "Our list of phases has no other structure of this formula, so none was compared."], "values": {"formation_energy_eV_per_atom": -0.465, "energy_above_hull_meV_per_atom": 36, "cohesive_energy_eV_per_atom": 4.01, "band_gap_eV": 0.0, "states_at_fermi_level_per_eV_per_atom": 0.87, "unenhanced_sommerfeld_coefficient_mJ_per_K2_per_mol_of_atoms": 2.05, "density_g_per_cm3": 6.07, "volume_Å3_per_atom": 32.4, "magnetic_order": "none", "dimensions_of_bonding": 3, "is_polar": false, "nearest_neighbours_Å": {"Ga–Ga": 2.59, "La–Ga": 3.07, "La–In": 3.56}, "neighbours": {"La1": "3 Ga (1 at 3.10, 1 at 3.27 and 1 at 3.60 Å), 1 In at 3.61 Å and 8 La at 3.76 to 3.99 Å", "La2": "3 Ga (1 at 3.07 and 2 at 3.16 Å), 1 In at 3.56 Å and 10 La at 3.77 to 4.11 Å", "La3": "4 Ga (2 at 3.20, 1 at 3.30 and 1 at 3.40 Å), 9 La at 3.65 to 4.02 Å and 1 In at 4.12 Å", "In": "12 La (4 at 3.56, 4 at 3.61 and 4 at 4.12 Å) [icosahedron]", "Ga1": "8 La (4 at 3.27 and 4 at 3.30 Å) [cube]", "Ga2": "1 Ga at 2.84 Å and 8 La (2 at 3.10, 4 at 3.16 and 2 at 3.40 Å)", "Ga3": "1 Ga at 2.59 Å and 8 La (2 at 3.07, 4 at 3.20 and 2 at 3.60 Å)"}, "lowest_mixture_of_other_formulas": [{"formula": "La5Ga3", "space_group": "P4/ncc", "share_of_atoms": 0.667, "formation_energy_eV_per_atom": -0.557, "structure_is_from": "the Materials Project"}, {"formula": "La3In", "space_group": "P6_3/mmc", "share_of_atoms": 0.222, "formation_energy_eV_per_atom": -0.392, "structure_is_by_analogy": true}, {"formula": "La3Ga", "space_group": "P2_1/c", "share_of_atoms": 0.111, "formation_energy_eV_per_atom": -0.38, "structure_is_from": "our own calculations"}], "energy_above_that_mixture_meV_per_atom": 36}, "structure": {"cell": {"a": 10.092, "b": 10.49, "c": 11.017}, "sites": [["La", "8l", 0, 0.1962, 0.2688], ["La", "8m", 0.2965, 0, 0.1755], ["La", "8n", 0.2271, 0.3261, 0], ["In", "2a", 0, 0, 0], ["Ga", "2c", 0.5, 0.5, 0], ["Ga", "4h", 0, 0.3644, 0.5], ["Ga", "4j", 0.5, 0, 0.3826]], "relaxed_in": "r²SCAN", "before_relaxation": {"source": "a calculated one from the Alexandria database", "space_group": "Immm", "cell": {"a": 10.148, "b": 10.265, "c": 11.05}, "sites": [["La", "8l", 0, 0.1957, 0.261], ["La", "8m", 0.2946, 0, 0.175], ["La", "8n", 0.2263, 0.3236, 0], ["In", "2a", 0, 0, 0], ["Ga", "2c", 0.5, 0.5, 0], ["Ga", "4h", 0, 0.356, 0.5], ["Ga", "4j", 0.5, 0, 0.3808]]}}, "notes_on_the_results": {"notes": ["The La₃In in the mixture lies 6 meV per atom below a measured form, which is in space group Pm-3m (COD 1538828).", "No lower state came from starting with parallel or opposed spins."]}, "run_times": {"relaxation_and_ground_state": ["The learned potential PET-MAD, first guess at the structure, which DFT may not use (18 atoms): 14 s on 4 vCPUs (Intel Xeon).", "r²SCAN single point, 3 runs (18 atoms): from 38 s (72 k-points, light settings) to 71 s (16 k-points, spin-polarised) on 4 vCPUs (Intel Xeon), summing to 2.5 min.", "r²SCAN single point, 15 runs: from 29 s to 2.1 min (both of those: 18 atoms, 72 k-points, spin-polarised, light settings) on 16 vCPUs, summing to 14 min.", "r²SCAN relaxation (18 atoms, 72 k-points, 8 steps): 79 s on 16 vCPUs (Intel Xeon).", "r²SCAN single point with band energies (18 atoms, 96 k-points, bands at 90 k-points): 49 s on 16 vCPUs (Intel Xeon).", "Together these used 4.5 vCPU-hours."]}}